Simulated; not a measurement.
{"formula": "CsCoRuCl6", "space_group": "C2", "property": "a calculation that gave no result", "of": {"calculation": "magnetocrystalline anisotropy", "settings": {"functional": "r2SCAN", "self-consistent": false}}, "method": {"name": "magnetocrystalline anisotropy, for the crystal as relaxed in r²SCAN+U+rVV10 (U = 2.3 eV on Co)", "program": "dft"}, "notes": ["The remaining notes are on the crystal's structure and ground state.", "The crystal's structure is within 0.1 Å of space group P312.", "r²SCAN+U+rVV10 can choose the wrong magnetic order, or give one to a crystal that really has none.", "With a U, an order of the d orbitals can distort a crystal far more than it really does."], "caution": "The crystal's structure or ground state is in some doubt; see the notes after the results.", "structure": {"cell": {"a": 6.208, "b": 10.734, "c": 7.843, "beta": 90.43}, "sites": [["Cs", "2a", 0, 0, 0], ["Co", "2b", 0, 0.6695, 0.5], ["Ru", "2b", 0, 0.3339, 0.5], ["Cl", "4c", 0.1301, 0.4979, 0.6767], ["Cl", "4c", 0.1732, 0.1872, 0.6748], ["Cl", "4c", 0.1865, 0.8233, 0.6732]], "relaxed_in": "r²SCAN+U+rVV10 (U = 2.3 eV on Co)", "starting_structure": "a calculated one from the Alexandria database"}, "ground_state": {"method": "r²SCAN+U+rVV10", "program": "dft", "energy_above_hull_meV_per_atom": 57, "magnetic_order": "antiferromagnetic", "kind_of_order_is_decided_in_this_method": false}, "notes_on_the_results": {"notes": ["The anisotropy is not settled, since the spins' response to spin–orbit coupling comes out unstable. An unstable response may be the method's fault, or the calculated collinear order may be no minimum.", "The remaining notes are on the crystal's structure and ground state.", "The crystal's relaxation began in space group P312 with 9 atoms in the primitive cell, and didn't keep that symmetry.", "The magnetic order is undecided, since the lowest states are too close to rank with confidence.", "The gap depends on the order: in r²SCAN+U+rVV10 and on the same k-points, another state, with a net moment of 2.0 μB per formula unit, has a gap that is 0.12 eV narrower.", "The crystal has moments on Ru, which has no U, and in our tests on such compounds the gap in r²SCAN+U+rVV10 was typically a third of HSE06's.", "The ground state leaves out spin–orbit coupling, which is strong on Ru, and can change or remove the moments, and with them the order and any gap."]}, "run_times": {"this_calculation": ["r²SCAN single point with force-theorem magnetic anisotropy, stopped by an error, 3 runs (18 atoms, 36 k-points, spin-polarised): 6.3 to 7.7 min each on 16 vCPUs (Intel Xeon), summing to 21 min."]}}